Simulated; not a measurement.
{"material": "amorphous C₇₅Si₂₅ at 2.468 g/cm³", "family": "covalent amorphous films", "design": {"base": "C", "second": "Si", "second_percent": 25, "third": null, "third_percent": 0, "fourth": null, "fourth_percent": 0, "packing": 86}, "nominal_atomic_percent": {"C": 75.0, "Si": 25.0}, "method": "One cell of this glass, which learned potentials quenched from the melt and DFT then relaxed. One cell's values scatter about the glass's. Springs hindered gas molecules from forming while it was hot, and where there is Si they also hinder any O from bonding to C or H. The density is an input. So fast a quench leaves far more dangling bonds than a real film has, and the composition may really crystallise or unmix. VASP then calculated the cells in r²SCAN+rVV10 at one k-point, without spin. A cell counts as relaxed if no force is over 0.15 eV/Å. A learned potential proposes how the ions follow a strain or a field, and directions in which it slides are pinned. That can leave one cell's modulus a fifth too high. The moduli are Voigt's averages, an upper bound. Neighbours are counted within 0.4 Å of the sum of their covalent radii but not across four-membered rings, and their means are over the atoms other than hydrogen. The mean bond length averages each kind of bond's median, and leaves out bonds to hydrogen. The formation energy is from the elements' crystals and molecules, whose runs had their own cutoff and k-meshes, with no correction. The electrons' responses are plain r²SCAN's. The spectrum is of independent electrons on a finer mesh, with the empty bands raised by HSE06's shift. The index is at 633 nm, from ε∞ in a finite field, with that spectrum's dispersion. A defect's absorption can pull a cell's index below √ε∞.", "check_against_measurements": {"summary": "Against measurements on deposited films, at their measured densities, this method's mean error, and its root-mean-square error in a change, were: Young's modulus 15% high and 31% (9 cases, and 4 with no value); index 31% high and 76% (10 cases, and 7 with no value); dielectric constant κ 4% low and 23% (13 cases, and 1 with no value). Over amorphous materials of all sorts, they were 1% high and 2% for 50 bond lengths, and 1% high and 13% for 53 coordination numbers. The index did no better than predicting no change. No formation energy or thermal conductivity was compared.", "properties": {"Young's modulus": {"bar": "missed, with an error in a change of 31%, against a bar of 22% and 143% for predicting no change", "least_change_taken_as_resolved": "37%"}, "dielectric constant κ": {"bar": "missed, with an error in a change of 23%, against a bar of 15% and 40% for predicting no change", "least_change_taken_as_resolved": "27%"}, "mean bond length": {"bar": "missed, with an error in a change of 2.7% among films, against a bar of 2% and 22% for predicting no change", "least_change_taken_as_resolved": "4%"}, "mean coordination number": {"bar": "missed, with an error in a change of 13% (15% among films), against a bar of 10% and 69% for predicting no change", "least_change_taken_as_resolved": "17%"}}, "failed": {"refractive index": "an error in a change of 76%, against a bar of 3.5% and 18% for predicting no change"}}, "atoms_in_the_cell": {"C": 75, "Si": 25}, "density_g_per_cm3": 2.468, "youngs_modulus_gpa": 208.657, "mean_coordination": 3.36, "mean_bond_length_angstrom": 1.706, "formation_energy_ev_per_atom": 0.565, "pressure_gpa": -2.897, "bulk_modulus_gpa": 123.827, "shear_modulus_gpa": 85.574, "hse06_gap_between_levels_at_gamma_ev": 0.529, "failures": ["It gave no response to a field. Its gap in r²SCAN is under 0.25 eV, which is too narrow for a finite field."], "structure_from_the_learned_potential": {"cubic_cell_side_angstrom": 10.255, "positions_angstrom": {"C": [[1.806, 8.857, 4.883], [4.83, 4.826, 4.177], [9.472, 7.37, 2.7], [8.781, 4.616, 1.952], [3.957, 5.25, 1.415], [2.559, 9.305, 9.812], [5.275, 2.661, 4.903], [2.996, 2.384, 2.556], [10.023, 4.187, 8.536], [8.812, 4.803, 4.823], [3.141, 0.077, 3.572], [4.08, 4.215, 6.708], [1.064, 4.752, 8.9], [9.313, 5.212, 7.738], [2.075, 4.946, 3.904], [6.852, 6.868, 5.666], [10.217, 0.684, 9.401], [4.766, 5.304, 9.046], [5.577, 7.015, 0.64], [7.887, 10.107, 4.027], [4.162, 9.651, 7.755], [6.275, 0.94, 8.507], [4.764, 0.425, 1.795], [7.271, 8.498, 8.769], [5.304, 1.378, 5.434], [3.27, 6.805, 4.731], [4.41, 6.253, 4.07], [5.935, 3.317, 7.943], [0.906, 4.718, 3.245], [7.893, 4.887, 7.698], [4.607, 3.868, 5.32], [9.569, 1.929, 9.784], [2.394, 4.551, 8.472], [7.312, 4.221, 1.865], [6.427, 7.214, 8.631], [6.231, 0.403, 9.891], [5.257, 9.388, 2.05], [3.662, 0.994, 2.618], [8.885, 8.475, 8.552], [0.248, 1.85, 5.394], [0.811, 6.062, 9.566], [7.214, 7.406, 4.633], [6.75, 4.021, 0.637], [0.649, 9.918, 6.488], [1.626, 2.4, 2.32], [2.417, 1.586, 6.389], [9.707, 3.518, 1.859], [9.261, 3.125, 9.1], [3.339, 5.191, 9.309], [1.323, 0.803, 5.66], [2.139, 5.958, 4.919], [5.184, 2.008, 8.206], [0.912, 1.15, 1.873], [0.623, 3.049, 5.972], [3.385, 9.381, 8.759], [2.829, 3.903, 7.211], [5.224, 0.906, 0.487], [1.782, 6.419, 0.272], [7.167, 9.458, 10.075], [5.176, 4.71, 7.678], [4.842, 7.056, 2.962], [3.708, 9.052, 3.756], [5.557, 6.598, 9.535], [0.729, 7.34, 6.568], [2.939, 8.178, 4.559], [4.883, 6.428, 1.684], [2.938, 5.608, 0.347], [4.701, 8.513, 2.977], [1.777, 10.244, 4.285], [7.714, 4.03, 4.912], [0.735, 3.582, 2.401], [1.977, 2.87, 6.547], [1.065, 6.18, 5.822], [0.634, 0.153, 3.13], [1.01, 8.654, 6.037]], "Si": [[6.597, 8.451, 1.247], [9.992, 6.959, 8.164], [0.198, 8.826, 2.123], [6.552, 6.023, 7.231], [6.076, 9.454, 7.536], [8.991, 6.409, 0.975], [3.502, 4.213, 2.97], [1.756, 0.733, 0.031], [7.898, 8.336, 3.233], [4.933, 4.059, 0.309], [7.84, 1.235, 7.317], [1.934, 8.172, 0.791], [9.157, 9.447, 10.247], [9.45, 0.987, 4.1], [10.144, 4.772, 6.074], [9.652, 10.125, 7.792], [7.579, 1.397, 2.828], [4.134, 1.108, 6.868], [7.366, 3.377, 6.674], [6.734, 0.197, 5.476], [9.562, 5.646, 3.355], [7.448, 3.814, 9.161], [6.435, 3.667, 3.626], [9.389, 1.789, 1.368], [4.056, 2.034, 9.845]]}}, "structure_relaxed_by_dft": {"cubic_cell_side_angstrom": 10.255, "positions_angstrom": {"C": [[1.817, 8.866, 4.91], [4.869, 4.862, 4.215], [9.48, 7.352, 2.706], [8.785, 4.623, 1.932], [3.97, 5.229, 1.427], [2.535, 9.301, 9.807], [5.259, 2.651, 4.866], [3.02, 2.388, 2.577], [10.023, 4.178, 8.531], [8.781, 4.845, 4.848], [3.165, 0.088, 3.608], [4.09, 4.218, 6.701], [1.054, 4.767, 8.885], [9.315, 5.214, 7.75], [2.095, 4.913, 3.953], [6.848, 6.832, 5.637], [10.226, 0.703, 9.423], [4.767, 5.313, 9.042], [5.53, 7.028, 0.612], [7.905, 10.07, 3.998], [4.085, 9.661, 7.688], [6.227, 0.91, 8.486], [4.768, 0.422, 1.804], [7.304, 8.528, 8.745], [5.311, 1.361, 5.395], [3.284, 6.807, 4.752], [4.436, 6.257, 4.094], [5.935, 3.305, 7.917], [0.922, 4.714, 3.295], [7.898, 4.87, 7.686], [4.603, 3.864, 5.304], [9.626, 1.961, 9.826], [2.373, 4.59, 8.44], [7.312, 4.226, 1.859], [6.403, 7.254, 8.59], [6.229, 0.407, 9.885], [5.264, 9.385, 2.07], [3.676, 0.988, 2.622], [8.927, 8.492, 8.574], [0.254, 1.859, 5.374], [0.795, 6.045, 9.588], [7.203, 7.359, 4.59], [6.741, 4.006, 0.635], [0.647, 9.948, 6.503], [1.653, 2.423, 2.337], [2.422, 1.614, 6.354], [9.727, 3.532, 1.869], [9.291, 3.125, 9.099], [3.325, 5.227, 9.294], [1.335, 0.822, 5.644], [2.162, 5.961, 4.945], [5.14, 2.006, 8.198], [0.942, 1.152, 1.9], [0.611, 3.056, 5.975], [3.346, 9.406, 8.722], [2.828, 3.926, 7.189], [5.22, 0.907, 0.483], [1.779, 6.385, 0.296], [7.188, 9.477, 10.054], [5.178, 4.71, 7.665], [4.834, 7.05, 2.959], [3.727, 9.064, 3.791], [5.532, 6.614, 9.512], [0.722, 7.353, 6.581], [2.952, 8.187, 4.59], [4.861, 6.43, 1.681], [2.952, 5.588, 0.352], [4.706, 8.517, 2.995], [1.794, 0.008, 4.302], [7.723, 4.006, 4.929], [0.753, 3.594, 2.425], [1.978, 2.9, 6.52], [1.078, 6.204, 5.837], [0.662, 0.148, 3.131], [1.002, 8.68, 6.059]], "Si": [[6.568, 8.447, 1.209], [9.99, 6.967, 8.176], [0.202, 8.826, 2.11], [6.561, 6.024, 7.23], [6.078, 9.408, 7.516], [8.99, 6.406, 0.976], [3.515, 4.2, 3.008], [1.77, 0.728, 0.087], [7.892, 8.306, 3.204], [4.931, 4.045, 0.308], [7.772, 1.171, 7.292], [1.949, 8.156, 0.786], [9.142, 9.459, 0.033], [9.452, 0.974, 4.085], [10.131, 4.784, 6.083], [9.662, 10.16, 7.807], [7.578, 1.413, 2.851], [4.127, 1.115, 6.838], [7.382, 3.332, 6.661], [6.706, 0.127, 5.433], [9.555, 5.623, 3.379], [7.446, 3.806, 9.157], [6.452, 3.662, 3.619], [9.399, 1.788, 1.429], [4.049, 2.038, 9.838]]}}, "run_times": ["melt and quenches on learned NEPs in LAMMPS, and an anneal on PET-MAD-S 1.6, 6 runs (100 atoms): 3,554 to 4,284 s each on 4 vCPUs (AMD EPYC, Intel Xeon).", "r²SCAN+rVV10 relaxation in VASP, 5 runs (100 atoms): 269 to 1,449 s each on 16 vCPUs (AMD EPYC).", "r²SCAN response to a field in VASP (100 atoms): 2,216 s on 16 vCPUs (AMD EPYC).", "a step, with no result: 4,236 s on 16 vCPUs (Intel Xeon).", "r²SCAN+rVV10 force constants in VASP (100 atoms): 1,086 s on 16 vCPUs (AMD EPYC).", "r²SCAN+rVV10 elastic constants in VASP, 5 runs (100 atoms): 556 to 1,138 s each on 16 vCPUs (AMD EPYC).", "HSE06 levels in VASP, 3 runs (100 atoms): 68 to 104 s each on 16 vCPUs (AMD EPYC, Intel Xeon).", "r²SCAN optical spectrum in VASP, 3 runs (100 atoms): 311 to 555 s each on 16 vCPUs (AMD EPYC).", "r²SCAN response to a field in VASP, with no result, 2 runs: 37 to 64 s each on 16 vCPUs (AMD EPYC, Intel Xeon)."]}